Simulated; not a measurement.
{"formula": "CsMg3ZnP3", "space_group": "Pmm2", "property": "electric field gradients and quadrupole couplings", "method": {"name": "r²SCAN", "program": "dft", "known_error": "In our tests on 74 crystals, 83 quadrupole couplings of various elements lay typically 10% from the measured ones, and within 25% four times in five, though small ones can be far off."}, "notes": ["The gradients are for atoms at rest. Vzz is the tensor's principal value of largest size. A coupling is the size of eQVzz/h, for the isotope's tabulated quadrupole moment Q (Stone, IAEA, INDC(NDS)-0833, 2021). A site's number counts its element's sites in the structure's order.", "The remaining notes are on the crystal's structure and ground state.", "The gap in r²SCAN is typically 20 to 30% too narrow, by our tests."], "caution": "Some of these results are doubtful; see the notes after them.", "structure": {"cell": {"a": 4.209, "b": 4.37, "c": 10.534}, "sites": [["Cs", "1a", 0, 0, 0], ["Mg", "1b", 0, 0.5, 0.3535], ["Mg", "1c", 0.5, 0, 0.3421], ["Mg", "1c", 0.5, 0, 0.65], ["Zn", "1b", 0, 0.5, 0.6593], ["P", "1a", 0, 0, 0.501], ["P", "1d", 0.5, 0.5, 0.2252], ["P", "1d", 0.5, 0.5, 0.7709]], "relaxed_in": "r²SCAN", "starting_structure": "a calculated one from the Open Quantum Materials Database"}, "values": {"sites": {"Cs": {"Vzz_1e21_V_per_m2": -2.44, "asymmetry": 0.67, "isotope": "133Cs", "quadrupole_coupling_size_MHz": 0.203, "highest_NQR_line_MHz": 0.041}, "Mg1": {"Vzz_1e21_V_per_m2": -2.17, "asymmetry": 0.23, "isotope": "25Mg", "quadrupole_coupling_size_MHz": 10.4, "highest_NQR_line_MHz": 3.1}, "Mg2": {"Vzz_1e21_V_per_m2": -2.31, "asymmetry": 0.26, "isotope": "25Mg", "quadrupole_coupling_size_MHz": 11.1, "highest_NQR_line_MHz": 3.3}, "Mg3": {"Vzz_1e21_V_per_m2": -1.4, "asymmetry": 0.42, "isotope": "25Mg", "quadrupole_coupling_size_MHz": 6.72, "highest_NQR_line_MHz": 1.95}, "Zn": {"Vzz_1e21_V_per_m2": -8.72, "asymmetry": 0.2, "Vzz_axis": "along a", "isotope": "67Zn", "quadrupole_coupling_size_MHz": 25.7, "highest_NQR_line_MHz": 7.65}, "P1": {"Vzz_1e21_V_per_m2": -2.28, "asymmetry": 0.96}, "P2": {"Vzz_1e21_V_per_m2": -0.66, "asymmetry": 0.77}, "P3": {"Vzz_1e21_V_per_m2": 4.96, "asymmetry": 0.39}}}, "ground_state": {"method": "r²SCAN", "program": "dft", "energy_above_hull_meV_per_atom": 7, "magnetic_order": "none"}, "notes_on_the_results": {"notes": ["Where the asymmetry is near 1, Vzz's sign and axis say little."]}, "run_times": {"this_property": ["r²SCAN single point with electric field gradients (8 atoms, 196 k-points): 17 s on 4 vCPUs (Intel Xeon)."]}}